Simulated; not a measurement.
{"formula": "Ac2ScVO6", "space_group": "P2_1/c", "property": "relaxed structure and formation energy", "method": {"name": "r²SCAN+U (U = 1 eV on V)", "program": "dft", "known_error": "On oxides and halides with a U in our tests, it missed measured formation enthalpies by 0.03 eV per atom and volumes by 1% on average."}, "notes": ["A learned potential took the relaxation's first steps, and DFT finished it. No distortion of lower symmetry was looked for, except any that an order of spins or orbitals brings, so the crystal may be unstable against one.", "The values with spin–orbit coupling rest on a further run, with no atom moved and the spins started along c. All the others leave it out.", "The hull is built from a list of measured and predicted phases of these elements, in the same method. Most of those were relaxed by a learned potential and then loosely by DFT, which in a few left the potential's cell as it was.", "The energies of the metals with a U, and of O₂, F₂ and Cl₂, each have a shift that is fitted to measured formation enthalpies.", "A label such as O1 counts that element's sites, in the structure's order.", "Through its 6 O, Sc shares faces with 2 Ac, edges with 6 Ac, and corners with 6 V. Through its 9 O, Ac shares faces with 1 Sc and 1 V, edges with 3 Sc, 6 Ac and 3 V, and corners with 6 Ac. Through its 6 O, V shares faces with 2 Ac, edges with 6 Ac, and corners with 6 Sc.", "The formation energy is relative to hcp Sc (ferromagnetic in r²SCAN, unlike the real metal; the moments lower that metal by about 40 meV per Sc atom), fcc Ac, V's fitted energy and O₂'s fitted energy.", "Our list of phases has no other structure of this formula, so none was compared.", "Actinium has no stable isotope, so this crystal is radioactive.", "In our tests on oxides, the gap in r²SCAN with a U missed measured ones by 0.5 eV on average, and was about as often too wide as too narrow.", "r²SCAN+U can choose the wrong magnetic order, or give one to a crystal that really has none."], "caution": "Some of these results are doubtful; see the notes after them.", "values": {"formation_energy_eV_per_atom": -3.583, "energy_above_hull_meV_per_atom": 5, "band_gap_eV": 1.27, "gap_is_direct": false, "least_direct_gap_eV": 1.31, "density_g_per_cm3": 8.07, "volume_Å3_per_atom": 13.29, "magnetic_order": "antiferromagnetic", "kind_of_order_is_decided_in_this_method": true, "net_moment_μB_per_formula_unit": 0.0, "formation_energy_with_spin_orbit_eV_per_atom": -3.578, "band_gap_with_spin_orbit_eV": 1.27, "dimensions_of_bonding": 3, "is_polar": false, "nearest_neighbours_Å": {"V–O": 2.0, "Sc–O": 2.08, "Ac–O": 2.52}, "neighbours": {"Sc": "6 O (2 at 2.08 and 4 at 2.09 Å) [ScO₆ octahedron]", "Ac": "9 O at 2.52 to 3.06 Å [1 more O at 3.20 Å]", "V": "6 O (4 at 2.00 and 2 at 2.08 Å) [VO₆ octahedron]", "O1": "1 V at 2.08 Å, 1 Sc at 2.08 Å (V–O–Sc 160°) and 3 Ac (1 at 2.52, 1 at 2.68 and 1 at 3.06 Å)", "O2": "1 V at 2.00 Å, 1 Sc at 2.09 Å (V–O–Sc 160°) and 3 Ac (1 at 2.58, 1 at 2.78 and 1 at 2.88 Å)", "O3": "1 V at 2.00 Å, 1 Sc at 2.09 Å (V–O–Sc 160°) and 3 Ac (1 at 2.57, 1 at 2.79 and 1 at 2.87 Å)"}, "shortest_distances_of_other_pairs_Å": {"Ac–V": 3.39, "Sc–Ac": 3.4, "Ac–Ac": 4.0}, "lowest_mixture_of_other_formulas": [{"formula": "AcScO3", "space_group": "Pnma", "share_of_atoms": 0.5, "formation_energy_eV_per_atom": -3.912, "structure_is_by_analogy": true}, {"formula": "AcVO3", "space_group": "Pnma", "share_of_atoms": 0.5, "formation_energy_eV_per_atom": -3.262, "structure_is_by_analogy": true}], "energy_above_that_mixture_meV_per_atom": 5}, "structure": {"cell": {"a": 5.703, "b": 5.686, "c": 9.976, "beta": 124.78}, "sites": [["Sc", "2a", 0, 0, 0], ["Ac", "4e", 0.2539, 0.0239, 0.7505], ["V", "2d", 0.5, 0, 0.5], ["O", "4e", 0.1873, 0.01, 0.2505], ["O", "4e", 0.2599, 0.7152, 0.0328], ["O", "4e", 0.3183, 0.2255, 0.0331]], "relaxed_in": "r²SCAN+U (U = 1 eV on V)", "before_relaxation": {"source": "a calculated one from the Alexandria database", "space_group": "P2_1/c", "cell": {"a": 5.755, "b": 5.79, "c": 10.013, "beta": 125}, "sites": [["Sc", "2a", 0, 0, 0], ["Ac", "4e", 0.2564, 0.0331, 0.7502], ["V", "2d", 0.5, 0, 0.5], ["O", "4e", 0.1807, 0.0144, 0.2519], ["O", "4e", 0.2569, 0.7126, 0.0372], ["O", "4e", 0.3269, 0.2192, 0.0382]]}}, "notes_on_the_results": {"notes": ["Occupations of the d shells' natural orbitals, out of 1 for each spin, with U = 1 eV on V: V, majority 0.98, 0.97, 0.28, 0.22, 0.14 and minority 0.23, 0.20, 0.10, 0.08 × 2.", "The electrons with a U may settle in several states, and this is the lowest that a search found in this cell.", "The band gap is indirect, from the zone-boundary point k = (0, 0.5, 0.5) to Γ. The least direct gap lies at the zone-boundary point k = (0, 0, 0.5). Here k is in the reciprocal axes of the conventional cell."]}, "run_times": {"relaxation_and_ground_state": ["The learned potential PET-OMat, first guess at the structure, which DFT may not use (20 atoms): 10 s on 4 vCPUs (AMD EPYC).", "r²SCAN+U single point, 9 runs (20 atoms): from 23 s (24 k-points, light settings) to 2.2 min (24 k-points, spin-polarised, light settings) on 4 vCPUs (Intel Xeon), summing to 13 min.", "r²SCAN+U single point, 8 runs (spin-polarised): from 34 s (40 atoms, 12 k-points, light settings) to 4.8 min (20 atoms, 150 k-points) on 16 vCPUs (Intel Xeon), summing to 15 min.", "r²SCAN+U search for the lowest filling of the orbitals, 2 runs (20 atoms, 8 k-points, spin-polarised, light settings): 61 s to 7.8 min each on 4 vCPUs (Intel Xeon).", "r²SCAN+U relaxation (20 atoms, 36 k-points, spin-polarised, 13 steps): 4.7 min on 16 vCPUs (Intel Xeon).", "r²SCAN+U single point with band energies, 3 runs (20 atoms, spin-polarised): from 36 s (24 k-points, bands at 14 k-points) to 2.8 min (150 k-points, bands at 147 k-points) on 16 vCPUs (Intel Xeon), summing to 5.3 min.", "r²SCAN+U+SOC single point with band energies (20 atoms, 24 k-points, bands at 14 k-points): 5.1 min on 16 vCPUs (Intel Xeon).", "Together these used 9.6 vCPU-hours."]}}